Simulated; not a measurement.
{"formula": "Cu2NiSn", "space_group": "P4/mmm", "property": "Bader charges", "method": {"name": "r²SCAN, with Bader's analysis of the density", "program": "our DFT code", "known_error": "In our tests on over 100 crystals, our DFT code's and VASP's mean charges of an element differed by 0.01 e in the median, and by about 0.3 e at most, in perchlorates, where our DFT code's match a calculation with all the electrons."}, "notes": ["A Bader charge is not an oxidation state: in a salt it's usually smaller, and in an alloy it also counts how the atoms share the space.", "Our own script averages the atoms' charges, and gives any maximum of the density on a bond between two like atoms of a non-metal or metalloid to those atoms.", "Electrons between the atoms, as in an electride, count as an atom's unless the density has a maximum there.", "The values leave out spin–orbit coupling."], "structure": {"cell": {"a": 3.703, "c": 3.919}, "sites": [["Cu", "2e", 0, 0.5, 0.5], ["Ni", "1a", 0, 0, 0], ["Sn", "1c", 0.5, 0.5, 0]], "relaxed_in": "r²SCAN", "starting_structure": "a calculated one from the Alexandria database"}, "values": {"mean_charges_e": {"Cu": -0.06, "Ni": -0.22, "Sn": 0.35}, "mean_basin_volumes_Å3": {"Cu": 12.3, "Ni": 12.6, "Sn": 16.5}}, "ground_state": {"method": "r²SCAN", "program": "our DFT code", "energy_above_hull_meV_per_atom": 107, "magnetic_order": "none"}, "run_times": {"this_property": ["Our DFT code, r²SCAN single point with Bader charges (4 atoms, 3,920 k-points): 31 s on 4 vCPUs (Intel Xeon)."]}}